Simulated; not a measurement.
{"formula": "Gd2Au2Sn", "space_group": "P4/mbm", "property": "Bader charges", "method": {"name": "r²SCAN, with Bader's analysis of the density", "program": "our DFT code", "known_error": "In our tests on over 100 crystals, our DFT code's and VASP's mean charges of an element differed by 0.01 e in the median, and by about 0.3 e at most, in perchlorates, where our DFT code's match a calculation with all the electrons."}, "notes": ["Sites are numbered by element in the order of the structure's list, and are given only where an element's atoms differ by 0.05 e or more.", "A range is over the atoms of one site, which the magnetic order or its distortion makes unlike.", "A Bader charge is not an oxidation state: in a salt it's usually smaller, and in an alloy it also counts how the atoms share the space.", "Our own script averages the atoms' charges, and gives any maximum of the density on a bond between two like atoms of a non-metal or metalloid to those atoms.", "Electrons between the atoms, as in an electride, count as an atom's unless the density has a maximum there.", "The values leave out spin–orbit coupling.", "The remaining notes are on the crystal's structure and ground state.", "r²SCAN can choose the wrong magnetic order in a metal."], "caution": "The crystal's structure or ground state is in some doubt; see the notes after the results.", "structure": {"cell": {"a": 7.917, "c": 3.83}, "sites": [["Gd", "4g", 0.1717, 0.6717, 0], ["Au", "4h", 0.3736, 0.8736, 0.5], ["Sn", "2b", 0, 0, 0.5]], "relaxed_in": "r²SCAN", "starting_structure": "a calculated one from the Materials Project"}, "values": {"mean_charges_e": {"Gd": 1.62, "Au": -1.38, "Sn": -0.48}, "charges_of_unlike_sites_e": {"Sn": {"from": -0.51, "to": -0.45}}, "mean_basin_volumes_Å3": {"Gd": 17.8, "Au": 27.1, "Sn": 30.2}}, "ground_state": {"method": "r²SCAN", "program": "our DFT code", "energy_above_hull_meV_per_atom": 35, "magnetic_order": "antiferromagnetic"}, "notes_on_the_results": {"notes": ["The remaining notes are on the crystal's structure and ground state.", "In its magnetic order, a distortion shifts atoms by up to 0.01 Å, which is averaged out in the structure that is given."]}, "run_times": {"this_property": ["Our DFT code, r²SCAN single point with Bader charges (20 atoms, 256 k-points, spin-polarised): 78 s on 16 vCPUs (AMD EPYC)."]}}